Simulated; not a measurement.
{"formula": "Zr2TiInC", "space_group": "P4/mmm", "property": "a calculation that gave no result", "of": {"calculation": "magnetocrystalline anisotropy", "settings": {"functional": "r2SCAN", "self-consistent": false}}, "method": {"name": "magnetocrystalline anisotropy, for the crystal as relaxed in r²SCAN", "program": "dft"}, "notes": ["The remaining notes are on the crystal's structure and ground state.", "r²SCAN can give a metal moments that are too large, or that the real one lacks, and can choose the wrong order."], "caution": "The crystal's structure or ground state is in some doubt; see the notes after the results.", "structure": {"cell": {"a": 4.605, "c": 4.21}, "sites": [["Zr", "2e", 0, 0.5, 0.5], ["Ti", "1a", 0, 0, 0], ["In", "1c", 0.5, 0.5, 0], ["C", "1b", 0, 0, 0.5]], "relaxed_in": "r²SCAN", "starting_structure": "a calculated one from the Alexandria database"}, "ground_state": {"method": "r²SCAN", "program": "dft", "energy_above_hull_meV_per_atom": 23, "magnetic_order": "ferromagnetic", "kind_of_order_is_decided_in_this_method": false}, "notes_on_the_results": {"notes": ["The anisotropy is not settled, since the spins' response to spin–orbit coupling could not be solved.", "The remaining notes are on the crystal's structure and ground state.", "The magnetic order is undecided, since the lowest states are too close to rank with confidence."]}, "run_times": {"this_calculation": ["r²SCAN single point with force-theorem magnetic anisotropy, stopped by an error (5 atoms, 432 k-points, spin-polarised): 17 s on 16 vCPUs (AMD EPYC)."]}}